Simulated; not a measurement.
{"formula": "PuAuAs2", "space_group": "P4/nmm", "property": "relaxed structure and formation energy", "method": {"name": "r²SCAN", "program": "dft", "known_error": "On compounds of Pa to Cm in our tests, with or without rVV10, it missed over 50 measured formation enthalpies by 0.07 to 0.08 eV per atom and 147 volumes by 2.2% on average."}, "notes": ["A learned potential took the relaxation's first steps, and DFT finished it. No distortion of lower symmetry was looked for, except any that an order of spins or orbitals brings, so the crystal may be unstable against one.", "The values with spin–orbit coupling rest on a further run, with no atom moved and the spins started along c. All the others leave it out. With Pa to Cm we haven't tested the coupling's effect on the formation energy against measurement, and it can differ much between functionals and between programs.", "The hull is built from a list of measured and predicted phases of these elements, in the same method. Most of those were relaxed by a learned potential and then loosely by DFT, which in a few left the potential's cell as it was.", "In our tests the cohesive energies of 22 transition metals missed by 0.4 eV per atom on average, and a compound carries its elements' errors in proportion.", "In our tests the cohesive energies of Th to Cm missed by up to 1 eV per atom.", "The density takes Pu's mass number as 244.", "The states at the Fermi level are averaged over about 0.1 eV.", "A label such as As1 counts that element's sites, in the structure's order.", "Our list of phases has no other structure of this formula, so none was compared.", "A partly filled 5f shell has several states in r²SCAN, and a calculation can end in one that is up to 0.1 eV per atom above the lowest, with another gap and another ranking of the magnetic orders. In our tests, r²SCAN's volumes for metals with moments on plutonium ran from 6% too small to 10% too large.", "The moments on plutonium are the spins alone, without the orbital moment, which opposes the spin and is usually as large or larger. The real moments on plutonium, and their order, may be quite different, and in many such metals they vanish. With five 5f electrons plutonium's real moment is about 1 μB at most, and with six it is zero, so a larger spin here doesn't mean a larger real moment.", "Plutonium has no stable isotope, so this crystal is radioactive.", "DFT can miss strong correlation in the 5f bands of plutonium, so the real states at the Fermi level may be quite different.", "r²SCAN can give a metal moments that are too large, or that the real one lacks, and can choose the wrong order."], "caution": "Some of these results are doubtful; see the notes after them.", "values": {"formation_energy_eV_per_atom": -0.742, "energy_above_hull_meV_per_atom": 0, "cohesive_energy_eV_per_atom": 3.84, "band_gap_eV": 0.0, "states_at_fermi_level_per_eV_per_atom": 0.3, "unenhanced_sommerfeld_coefficient_mJ_per_K2_per_mol_of_atoms": 0.72, "density_g_per_cm3": 11.93, "volume_Å3_per_atom": 20.56, "magnetic_order": "antiferromagnetic", "kind_of_order_is_decided_in_this_method": true, "net_moment_μB_per_formula_unit": 0.0, "formation_energy_with_spin_orbit_eV_per_atom": -0.736, "band_gap_with_spin_orbit_eV": 0.0, "states_at_fermi_level_with_spin_orbit_per_eV_per_atom": 0.64, "dimensions_of_bonding": 3, "is_polar": false, "nearest_neighbours_Å": {"Au–As": 2.78, "As–As": 2.88, "Pu–As": 2.99}, "neighbours": {"Pu": "8 As (4 at 2.99 and 4 at 3.05 Å) and 4 Au at 3.36 Å", "Au": "4 As at 2.78 Å, 4 Au at 2.88 Å and 4 Pu at 3.36 Å [AuAs₄ tetrahedron, angles 94 to 118°]", "As1": "4 As at 2.88 Å and 4 Pu at 3.05 Å", "As2": "4 Au at 2.78 Å and 4 Pu at 2.99 Å"}, "lowest_mixture_of_other_formulas": [{"formula": "PuAs2", "space_group": "P2_1/c", "share_of_atoms": 0.75, "formation_energy_eV_per_atom": -0.972, "structure_is_by_analogy": true}, {"formula": "Au", "share_of_atoms": 0.25}], "energy_above_that_mixture_meV_per_atom": -13}, "structure": {"origin_choice": 2, "cell": {"a": 4.077, "c": 9.896}, "sites": [["Pu", "2c", 0.25, 0.25, 0.2704], ["Au", "2a", 0.75, 0.25, 0], ["As", "2b", 0.75, 0.25, 0.5], ["As", "2c", 0.25, 0.25, 0.8084]], "relaxed_in": "r²SCAN", "before_relaxation": {"source": "a guess, made by putting other elements into another crystal's structure, and relaxing or resizing it with learned potentials", "space_group": "P4/nmm", "origin_choice": 2, "cell": {"a": 4.067, "c": 9.986}, "sites": [["Pu", "2c", 0.25, 0.25, 0.2708], ["Au", "2a", 0.75, 0.25, 0], ["As", "2b", 0.75, 0.25, 0.5], ["As", "2c", 0.25, 0.25, 0.8088]]}}, "notes_on_the_results": {"notes": ["Through its 8 As, Pu shares faces with 4 Pu, edges with 4 Pu and 4 Au, and corners with 4 Pu and 8 Au. Through its 4 As, Au shares edges with 4 Pu and 4 Au, and corners with 8 Pu and 4 Au (Au–As–Au 94°).", "The formation energy is relative to distorted δ-Pu (not its usual form, antiferromagnetic in r²SCAN, unlike the real metal), fcc Au and black As (not its usual form).", "The relaxed crystal is itself among the listed phases, one built by analogy with a form of CeAuAs₂.", "Spin–orbit coupling's change in the states at the Fermi level is so large that it may come from a sharp peak in the density of states, and is then unreliable."]}, "run_times": {"relaxation_and_ground_state": ["The learned potential PET-OMat, first guess at the structure, which DFT may not use (8 atoms): 10 s on 4 vCPUs (AMD EPYC).", "r²SCAN single point, 7 runs (spin-polarised): from 13 s (8 atoms, 64 k-points) to 52 s (16 atoms, 98 k-points, light settings) on 4 vCPUs (AMD EPYC), summing to 3.8 min.", "r²SCAN single point, 3 runs (16 atoms, spin-polarised): from 15 s (108 k-points, light settings) to 63 s (288 k-points) on 16 vCPUs, summing to 2.1 min.", "r²SCAN relaxation, 2 runs (spin-polarised): 43 s (8 atoms, 256 k-points, 6 steps) and 64 s (16 atoms, 128 k-points, 7 steps) on 16 vCPUs (AMD EPYC).", "r²SCAN single point with band energies (16 atoms, 288 k-points, bands at 96 k-points, spin-polarised): 93 s on 16 vCPUs (Intel Xeon).", "r²SCAN single point with density of states (16 atoms, 50 k-points, 400-point k-mesh for the density of states, spin-polarised): 32 s on 16 vCPUs (Intel Xeon).", "r²SCAN+SOC single point with density of states (16 atoms, 50 k-points, 400-point k-mesh for the density of states): 11 min on 16 vCPUs (Intel Xeon).", "Together these used 4.7 vCPU-hours."]}}